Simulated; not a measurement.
{"formula": "TiP2S6", "space_group": "Fdd2", "property": "electric field gradients and quadrupole couplings", "method": {"name": "r²SCAN", "program": "dft", "known_error": "In our tests on 74 crystals, 83 quadrupole couplings of various elements lay typically 10% from the measured ones, and within 25% four times in five, though small ones can be far off."}, "notes": ["The gradients are for atoms at rest. Vzz is the tensor's principal value of largest size. A coupling is the size of eQVzz/h, for the isotope's tabulated quadrupole moment Q (Stone, IAEA, INDC(NDS)-0833, 2021). A site's number counts its element's sites in the structure's order.", "The remaining notes are on the crystal's structure and ground state.", "The gap in r²SCAN is typically 20 to 30% too narrow, by our tests."], "caution": "Some of these results are doubtful; see the notes after them.", "structure": {"cell": {"a": 7.948, "b": 11.274, "c": 21.169}, "sites": [["Ti", "8a", 0, 0, 0], ["P", "16b", 0.1087, 0.0625, 0.1635], ["S", "16b", 0.0188, 0.2292, 0.1739], ["S", "16b", 0.0308, 0.2723, 0.3294], ["S", "16b", 0.0159, 0.2159, 0.9865]], "relaxed_in": "r²SCAN", "starting_structure": "a measured one from the Crystallography Open Database"}, "values": {"sites": {"Ti": {"Vzz_1e21_V_per_m2": -1.74, "asymmetry": 0.28, "Vzz_axis": "at 51° to its shortest bond (to S)", "isotope": "49Ti", "quadrupole_coupling_size_MHz": 10.4, "highest_NQR_line_MHz": 2.21}, "P": {"Vzz_1e21_V_per_m2": 0.31, "asymmetry": 0.93}, "S1": {"Vzz_1e21_V_per_m2": 16.0, "asymmetry": 0.32, "isotope": "33S", "quadrupole_coupling_size_MHz": 26.9, "highest_NQR_line_MHz": 13.7}, "S2": {"Vzz_1e21_V_per_m2": 16.7, "asymmetry": 0.2, "isotope": "33S", "quadrupole_coupling_size_MHz": 28.0, "highest_NQR_line_MHz": 14.1}, "S3": {"Vzz_1e21_V_per_m2": 15.9, "asymmetry": 0.37, "isotope": "33S", "quadrupole_coupling_size_MHz": 26.8, "highest_NQR_line_MHz": 13.7}}}, "ground_state": {"method": "r²SCAN", "program": "dft", "energy_above_hull_meV_per_atom": 0, "magnetic_order": "none"}, "notes_on_the_results": {"notes": ["Where the asymmetry is near 1, Vzz's sign and axis say little.", "The remaining notes are on the crystal's structure and ground state.", "Its volume ends 9% larger and its cell's a ends 7% longer than in the measured structure from which it began, which is beyond the usual error."]}, "run_times": {"this_property": ["r²SCAN single point with electric field gradients (18 atoms, 96 k-points): 15 s on 4 vCPUs (AMD EPYC)."]}}